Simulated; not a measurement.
{"material": "amorphous Si₀.₆La₀.₄O₁.₈ on monolayer MoTe₂", "family": "amorphous insulators on monolayer channels", "design": {"channel": "MoTe2", "host": "Si", "guest": "La", "share": 0.4, "nitrogen": 0}, "what": "one periodic stack of amorphous Si₀.₆La₀.₄O₁.₈ and monolayer MoTe₂, with two interfaces", "formula": "La20Mo12H8O94Si30Te24", "method": "A stack is periodic, with one perfect trigonal prismatic sheet of 12 formula units between the two faces of a film of the insulator. The film was melted and quenched alone by the learned potential PET-MAD, with every mass set to 25 u, and four hydrogens on each face, which extra anions balance (two H₂O in an oxide). Restraints kept it within 21 Å, the anions apart, and each hydrogen on an anion near its face. That potential, with D3's dispersion, laid the sheet on the film and set the stack's height. Then r²SCAN+rVV10 relaxed its atoms for up to about eight steps at Γ, and r²SCAN at one other k-point lined up the sheet and the film's middle by the potentials at their atoms. The insulator's edges are medians over 6 cells of the glass alone, which PET-MAD quenched and r²SCAN relaxed. They are from PBE0 with 1/ε∞ of exact exchange, in one snapshot of PET-MAD's zero-point and 300 K vibrations. The sheet is cut from the 2H crystal, as r²SCAN+rVV10 relaxes that. Its edges are the free sheet's in HSE06, each moved as spin–orbit coupling moves r²SCAN's. The code is our DFT code, but for the crystal, the spin–orbit shifts and the glass's ε∞, which are VASP's.", "check_against_measurements": {"summary": "This method failed its check, against 20 barriers for holes by photoemission on MoS₂ and WS₂ of one or more layers. A change of insulator was 1.31 eV off (root mean square), where 0.5 was allowed and predicting no change gives 1.28. The values were 1.0 eV off, and the worst, one each of TiO₂ and ZnO, 2.5 eV. Three changes of channel on silica were 0.95 eV off, against 0.57. Six conduction edges by internal photoemission were from 0.4 eV too low to 1.4 eV too high. These figures are from before hydrogen was tethered to the anions in the melt. The channel's gap, which the barrier for electrons subtracts, is unchecked, as are the density, the permittivity and the bonds.", "properties": {}}, "caveats": ["The barriers rest on the dipoles of the film's faces, which the potential and the assumed amount of hydrogen set, and the standard errors leave that out. The potential feels no long-range field, and nothing keeps a film unpolarised. So a stack's barriers are for the film's middle, between faces whose own can differ by 2 eV. An insulator that is grown on a sheet may meet it quite differently, and its screening of the sheet's gap isn't included.", "A stack has a gap if r²SCAN gives it over 0.3 eV at its one k-point. The others are averaged in, and the mean is unsound if they are the majority.", "By our own rule, a cell is partly crystallised if its cations' strongest Bragg peak is over half a perfect crystal's. Glassy ones have 0.15 to 0.4 of it, and some lie between.", "The hybrid's gaps of these glasses can miss those of real films by about 2 eV either way. Silica's is 9.9 eV against a measured 8.9 (Afanas'ev and Stesmans, 2000).", "The quick quench leaves defects in some films, such as molecules of water, or silicon with under four anions."], "against_photoemission": "This very pair wasn't compared. In the check's SiO₂ on multilayer MoTe₂, the insulator's conduction edge over the channel's valence edge is 0.28 eV below one group's measured value. This design may miss by another amount.", "this_stack": {"electron_barrier_ev": 2.174, "hole_barrier_ev": 3.807, "r2scan_gap_at_one_k_point_ev": 1.507}, "mean_of_all_stacks": {"electron_barrier_ev": 2.613, "hole_barrier_ev": 3.368, "percent_with_a_gap": 100.0}, "partly_crystallised": false, "strongest_bragg_peak_of_the_cations": 0.142, "closest_pair_across_without_hydrogen": {"atoms": "Te–O", "angstrom": 2.98}, "hydrogens_on_no_anion": 0, "oxygens_with_two_or_more_hydrogens": 0, "silicons_with_under_four_anions": 0, "quench_ps": 15.0, "structure_from_learned_potential": {"lattice_angstrom": [[12.271, 0.0, 0.0], [-6.135, 10.627, 0.0], [0.0, 0.0, 27.874]], "sites_fractional": [["Mo", 0.1771, 0.6703, 0.0794], ["Te", 0.8414, 0.3365, 0.0157], ["Te", 0.8438, 0.3385, 0.145], ["Mo", 0.343, 0.0057, 0.0808], ["Te", 0.0095, 0.6693, 0.0151], ["Te", 0.0109, 0.6699, 0.1432], ["Mo", 0.1763, 0.1715, 0.08], ["Te", 0.8422, 0.8371, 0.0157], ["Te", 0.8441, 0.837, 0.1437], ["Mo", 0.343, 0.5043, 0.0811], ["Te", 0.0095, 0.1712, 0.0157], ["Te", 0.0101, 0.1731, 0.1437], ["Mo", 0.511, 0.8385, 0.0814], ["Te", 0.1769, 0.5024, 0.016], ["Te", 0.1755, 0.5048, 0.1445], ["Mo", 0.5101, 0.3388, 0.0812], ["Te", 0.1768, 0.0046, 0.0157], ["Te", 0.1727, 0.0021, 0.1442], ["Mo", 0.6759, 0.6707, 0.0804], ["Te", 0.3438, 0.3385, 0.0163], ["Te", 0.342, 0.3369, 0.1452], ["Mo", 0.8431, 0.0047, 0.0801], ["Te", 0.5088, 0.6712, 0.0167], ["Te", 0.5104, 0.671, 0.1456], ["Mo", 0.6766, 0.171, 0.0811], ["Te", 0.3459, 0.8407, 0.0168], ["Te", 0.3419, 0.8374, 0.1447], ["Mo", 0.8424, 0.5036, 0.08], ["Te", 0.5102, 0.172, 0.0168], ["Te", 0.5097, 0.1716, 0.1456], ["Mo", 0.0095, 0.8364, 0.0794], ["Te", 0.6753, 0.504, 0.016], ["Te", 0.6777, 0.5057, 0.1455], ["Mo", 0.0094, 0.3387, 0.0798], ["Te", 0.676, 0.0044, 0.0165], ["Te", 0.6781, 0.0049, 0.1457], ["O", 0.869, 0.5009, 0.6635], ["O", 0.7563, 0.2811, 0.5582], ["O", 0.973, 0.9478, 0.5695], ["Si", 0.0686, 0.2289, 0.7287], ["O", 0.0729, 0.9203, 0.789], ["O", 0.1497, 0.2959, 0.4152], ["O", 0.67, 0.6447, 0.3857], ["O", 0.4992, 0.8069, 0.5083], ["O", 0.3431, 0.7194, 0.8329], ["O", 0.7823, 0.6031, 0.7265], ["Si", 0.5003, 0.2983, 0.4574], ["O", 0.5902, 0.3172, 0.5023], ["La", 0.2519, 0.3433, 0.3369], ["Si", 0.6168, 0.855, 0.7272], ["O", 0.4404, 0.0744, 0.2957], ["Si", 0.4244, 0.8492, 0.4676], ["La", 0.8676, 0.6625, 0.3996], ["O", 0.0794, 0.1008, 0.739], ["Si", 0.774, 0.4684, 0.711], ["O", 0.6122, 0.0943, 0.3708], ["O", 0.688, 0.9988, 0.2887], ["O", 0.6861, 0.9575, 0.5989], ["O", 0.5283, 0.998, 0.4572], ["Si", 0.7905, 0.132, 0.7385], ["O", 0.4198, 0.5306, 0.6505], ["O", 0.2383, 0.5496, 0.4588], ["O", 0.0509, 0.9132, 0.6542], ["O", 0.8277, 0.2076, 0.7908], ["O", 0.0913, 0.3659, 0.5375], ["O", 0.1978, 0.9715, 0.491], ["La", 0.0175, 0.4681, 0.7789], ["Si", 0.8785, 0.9694, 0.3959], ["Si", 0.1975, 0.8252, 0.3471], ["O", 0.3936, 0.4361, 0.5659], ["O", 0.8043, 0.9292, 0.446], ["O", 0.562, 0.4351, 0.4315], ["Si", 0.3771, 0.6854, 0.78], ["O", 0.636, 0.4179, 0.2734], ["O", 0.1302, 0.6095, 0.6678], ["O", 0.4315, 0.3712, 0.7734], ["La", 0.9656, 0.8911, 0.2885], ["O", 0.497, 0.8175, 0.7632], ["O", 0.0863, 0.1364, 0.3078], ["O", 0.0978, 0.1875, 0.6088], ["La", 0.0602, 0.5145, 0.3252], ["O", 0.9269, 0.4889, 0.4607], ["Si", 0.3333, 0.6095, 0.4139], ["Si", 0.4251, 0.7248, 0.557], ["Si", 0.4918, 0.5507, 0.5997], ["Si", 0.9942, 0.2243, 0.52], ["La", 0.2179, 0.1351, 0.6659], ["La", 0.2873, 0.398, 0.4917], ["O", 0.8818, 0.7143, 0.6072], ["O", 0.0975, 0.6482, 0.8399], ["O", 0.752, 0.7045, 0.5321], ["La", 0.808, 0.1942, 0.6176], ["O", 0.2482, 0.7554, 0.3124], ["O", 0.4052, 0.5719, 0.7794], ["O", 0.0655, 0.6929, 0.7407], ["O", 0.7473, 0.4909, 0.5607], ["O", 0.4698, 0.4644, 0.3474], ["Si", 0.0869, 0.0973, 0.5654], ["O", 0.8652, 0.3393, 0.292], ["O", 0.9263, 0.0348, 0.2378], ["Si", 0.1682, 0.0669, 0.7792], ["O", 0.5503, 0.2612, 0.59], ["O", 0.9592, 0.3498, 0.3942], ["O", 0.2894, 0.6023, 0.5559], ["Si", 0.5573, 0.9234, 0.6241], ["La", 0.1969, 0.4273, 0.619], ["O", 0.2954, 0.8534, 0.7014], ["Si", 0.0064, 0.8506, 0.6014], ["La", 0.5561, 0.5298, 0.7157], ["O", 0.0216, 0.5677, 0.5839], ["Si", 0.316, 0.0825, 0.3048], ["O", 0.6598, 0.7551, 0.7189], ["O", 0.801, 0.913, 0.3454], ["O", 0.3538, 0.2532, 0.4654], ["O", 0.697, 0.1539, 0.7062], ["Si", 0.8514, 0.3796, 0.4221], ["La", 0.2763, 0.3771, 0.8203], ["O", 0.2081, 0.1678, 0.8213], ["O", 0.3873, 0.1078, 0.6508], ["La", 0.4703, 0.9038, 0.3318], ["La", 0.9519, 0.799, 0.7275], ["Si", 0.6897, 0.8712, 0.3025], ["La", 0.2214, 0.0487, 0.4168], ["Si", 0.9957, 0.5186, 0.6375], ["Si", 0.4651, 0.1153, 0.603], ["O", 0.9915, 0.9361, 0.394], ["O", 0.1861, 0.939, 0.316], ["O", 0.7345, 0.2442, 0.4415], ["O", 0.6263, 0.3789, 0.7012], ["La", 0.6648, 0.2876, 0.3132], ["La", 0.7461, 0.8886, 0.5251], ["Si", 0.2141, 0.6297, 0.8623], ["O", 0.8066, 0.4374, 0.3789], ["O", 0.236, 0.6646, 0.9185], ["O", 0.1789, 0.306, 0.6904], ["O", 0.7385, 0.8081, 0.2633], ["O", 0.5529, 0.7684, 0.3217], ["O", 0.2488, 0.6433, 0.7472], ["O", 0.9749, 0.7685, 0.2299], ["Si", 0.7536, 0.6208, 0.5757], ["O", 0.162, 0.4842, 0.8506], ["La", 0.6486, 0.5961, 0.2934], ["Si", 0.2325, 0.9756, 0.5452], ["O", 0.2643, 0.5518, 0.3644], ["Si", 0.0022, 0.251, 0.415], ["O", 0.2151, 0.0884, 0.5726], ["O", 0.2913, 0.8036, 0.4916], ["O", 0.9913, 0.3826, 0.6408], ["O", 0.8828, 0.1246, 0.5528], ["O", 0.5524, 0.0573, 0.6242], ["O", 0.5292, 0.6853, 0.5731], ["O", 0.9244, 0.1796, 0.7092], ["La", 0.9106, 0.1791, 0.2906], ["O", 0.3201, 0.1741, 0.3473], ["O", 0.9281, 0.1223, 0.3838], ["O", 0.0895, 0.1616, 0.5139], ["O", 0.3028, 0.9182, 0.3858], ["O", 0.8355, 0.4251, 0.753], ["O", 0.3774, 0.022, 0.5608], ["O", 0.0927, 0.3161, 0.775], ["Si", 0.5354, 0.5286, 0.3975], ["La", 0.1109, 0.6013, 0.5102], ["O", 0.5597, 0.8943, 0.6806], ["O", 0.7332, 0.9833, 0.7503], ["O", 0.4136, 0.766, 0.4184], ["Si", 0.1888, 0.7119, 0.7121], ["O", 0.2872, 0.0898, 0.744], ["O", 0.6316, 0.572, 0.6125], ["O", 0.4298, 0.8205, 0.5985], ["O", 0.1068, 0.3744, 0.2983], ["O", 0.2745, 0.133, 0.2564], ["O", 0.852, 0.686, 0.3229], ["O", 0.0688, 0.7194, 0.3714], ["O", 0.4338, 0.5558, 0.4274], ["Si", 0.6675, 0.3402, 0.5518], ["Si", 0.5966, 0.1279, 0.4245], ["O", 0.9417, 0.223, 0.4677], ["La", 0.4566, 0.0455, 0.7156], ["O", 0.5013, 0.1872, 0.425], ["O", 0.123, 0.8485, 0.5732], ["H", 0.2996, 0.115, 0.2261], ["H", 0.8469, 0.9745, 0.2237], ["H", 0.1304, 0.1428, 0.2781], ["H", 0.9427, 0.6844, 0.2419], ["H", 0.2959, 0.7491, 0.9283], ["H", 0.8498, 0.1645, 0.8144], ["H", 0.4258, 0.29, 0.7716], ["H", 0.1133, 0.7277, 0.8266]]}, "structure_after_r2scan": {"lattice_angstrom": [[12.271, 0.0, 0.0], [-6.135, 10.627, 0.0], [0.0, 0.0, 27.874]], "sites_fractional": [["Mo", 0.2565, 0.6952, 0.0824], ["Te", 0.9249, 0.3632, 0.0186], ["Te", 0.925, 0.3607, 0.1477], ["Mo", 0.4286, 0.0296, 0.0825], ["Te", 0.0892, 0.6939, 0.0182], ["Te", 0.0925, 0.6956, 0.1488], ["Mo", 0.2574, 0.1969, 0.0822], ["Te", 0.9242, 0.8613, 0.018], ["Te", 0.9253, 0.8651, 0.1468], ["Mo", 0.4257, 0.5283, 0.0831], ["Te", 0.0923, 0.1965, 0.0169], ["Te", 0.0915, 0.1951, 0.1474], ["Mo", 0.589, 0.8588, 0.0824], ["Te", 0.2585, 0.5273, 0.019], ["Te", 0.2571, 0.5281, 0.147], ["Mo", 0.5907, 0.3605, 0.0836], ["Te", 0.2576, 0.0272, 0.019], ["Te", 0.2585, 0.0276, 0.145], ["Mo", 0.7579, 0.6968, 0.0833], ["Te", 0.4257, 0.3624, 0.0184], ["Te", 0.4236, 0.3611, 0.1478], ["Mo", 0.9268, 0.0309, 0.0816], ["Te", 0.5912, 0.6938, 0.0182], ["Te", 0.5905, 0.6944, 0.148], ["Mo", 0.7561, 0.1971, 0.0825], ["Te", 0.4242, 0.861, 0.0181], ["Te", 0.4243, 0.8609, 0.1473], ["Mo", 0.9266, 0.5298, 0.0838], ["Te", 0.5914, 0.197, 0.0177], ["Te", 0.5917, 0.1955, 0.1486], ["Mo", 0.0884, 0.8581, 0.083], ["Te", 0.7587, 0.5289, 0.0197], ["Te", 0.7583, 0.5296, 0.148], ["Mo", 0.0909, 0.3599, 0.0825], ["Te", 0.7566, 0.029, 0.0184], ["Te", 0.7566, 0.0286, 0.1451], ["O", 0.8693, 0.5258, 0.6673], ["O", 0.7344, 0.275, 0.558], ["O", 0.9535, 0.9451, 0.5682], ["Si", 0.0484, 0.2266, 0.7285], ["O", 0.0523, 0.9111, 0.7849], ["O", 0.1281, 0.2915, 0.4133], ["O", 0.6514, 0.6472, 0.3893], ["O", 0.4781, 0.8026, 0.5065], ["O", 0.33, 0.7105, 0.8344], ["O", 0.7657, 0.5959, 0.7335], ["Si", 0.4796, 0.2956, 0.4575], ["O", 0.5698, 0.3164, 0.5026], ["La", 0.2355, 0.3396, 0.3362], ["Si", 0.5931, 0.8449, 0.7242], ["O", 0.4193, 0.0702, 0.2923], ["Si", 0.4037, 0.8457, 0.4656], ["La", 0.8439, 0.6507, 0.3989], ["O", 0.0647, 0.102, 0.7385], ["Si", 0.7625, 0.4681, 0.7119], ["O", 0.5906, 0.0958, 0.3687], ["O", 0.6731, 0.9993, 0.2867], ["O", 0.6635, 0.95, 0.5985], ["O", 0.5089, 0.9941, 0.4551], ["Si", 0.767, 0.1208, 0.7388], ["O", 0.3972, 0.5215, 0.6482], ["O", 0.2137, 0.5446, 0.4566], ["O", 0.0346, 0.9109, 0.6527], ["O", 0.8003, 0.1887, 0.7926], ["O", 0.069, 0.3614, 0.5383], ["O", 0.1779, 0.9686, 0.4894], ["La", 0.9947, 0.4564, 0.7847], ["Si", 0.857, 0.9646, 0.3952], ["Si", 0.1798, 0.8228, 0.3474], ["O", 0.3743, 0.4309, 0.5634], ["O", 0.7802, 0.9249, 0.4449], ["O", 0.5426, 0.4326, 0.4316], ["Si", 0.3662, 0.6743, 0.7824], ["O", 0.6143, 0.4184, 0.2725], ["O", 0.121, 0.5992, 0.6679], ["O", 0.3792, 0.343, 0.7565], ["La", 0.9487, 0.8821, 0.2886], ["O", 0.4801, 0.808, 0.7635], ["O", 0.0654, 0.1281, 0.3142], ["O", 0.0791, 0.1853, 0.6071], ["La", 0.0482, 0.5142, 0.3209], ["O", 0.9052, 0.4889, 0.457], ["Si", 0.3122, 0.6051, 0.4127], ["Si", 0.404, 0.7197, 0.5548], ["Si", 0.4709, 0.545, 0.5975], ["Si", 0.9722, 0.2207, 0.5195], ["La", 0.1983, 0.1361, 0.6647], ["La", 0.2647, 0.3937, 0.4908], ["O", 0.8621, 0.7126, 0.6062], ["O", 0.0831, 0.6336, 0.8465], ["O", 0.7325, 0.6979, 0.5305], ["La", 0.785, 0.1857, 0.6167], ["O", 0.2321, 0.7552, 0.3122], ["O", 0.4007, 0.565, 0.784], ["O", 0.0526, 0.666, 0.745], ["O", 0.7301, 0.4862, 0.5618], ["O", 0.4531, 0.4664, 0.3481], ["Si", 0.0677, 0.0943, 0.5638], ["O", 0.8512, 0.3385, 0.29], ["O", 0.9225, 0.0383, 0.2386], ["Si", 0.1472, 0.0584, 0.7772], ["O", 0.5298, 0.2565, 0.5901], ["O", 0.9379, 0.3463, 0.392], ["O", 0.2692, 0.5958, 0.5534], ["Si", 0.5338, 0.9161, 0.6228], ["La", 0.1735, 0.4259, 0.6182], ["O", 0.2733, 0.8377, 0.7051], ["Si", 0.9875, 0.8486, 0.5999], ["La", 0.537, 0.5215, 0.7121], ["O", 0.0104, 0.5686, 0.5851], ["Si", 0.2975, 0.0811, 0.3041], ["O", 0.628, 0.741, 0.7122], ["O", 0.7835, 0.9108, 0.3437], ["O", 0.3327, 0.251, 0.465], ["O", 0.6717, 0.1428, 0.7075], ["Si", 0.829, 0.375, 0.4197], ["La", 0.2613, 0.3649, 0.8202], ["O", 0.19, 0.1551, 0.8209], ["O", 0.3642, 0.1005, 0.6497], ["La", 0.4533, 0.9024, 0.3297], ["La", 0.9489, 0.7788, 0.7241], ["Si", 0.6754, 0.8718, 0.3], ["La", 0.2001, 0.0465, 0.4149], ["Si", 0.9814, 0.5188, 0.6385], ["Si", 0.4438, 0.1101, 0.602], ["O", 0.9694, 0.9306, 0.3946], ["O", 0.1689, 0.9382, 0.3171], ["O", 0.7146, 0.2401, 0.4409], ["O", 0.6184, 0.383, 0.6962], ["La", 0.6465, 0.2833, 0.3079], ["La", 0.7233, 0.8802, 0.5229], ["Si", 0.2051, 0.62, 0.8659], ["O", 0.7778, 0.4275, 0.3769], ["O", 0.2316, 0.6638, 0.9212], ["O", 0.1516, 0.3023, 0.688], ["O", 0.7263, 0.8094, 0.2611], ["O", 0.5375, 0.7678, 0.3181], ["O", 0.2392, 0.6252, 0.7483], ["O", 0.9664, 0.7495, 0.2341], ["Si", 0.7346, 0.6165, 0.5748], ["O", 0.1548, 0.4755, 0.8531], ["La", 0.6265, 0.5969, 0.2938], ["Si", 0.2128, 0.9721, 0.5435], ["O", 0.2472, 0.5484, 0.3624], ["Si", 0.9808, 0.2483, 0.414], ["O", 0.1958, 0.0855, 0.5712], ["O", 0.2707, 0.7986, 0.4904], ["O", 0.9618, 0.3769, 0.6413], ["O", 0.8602, 0.1187, 0.5515], ["O", 0.53, 0.0507, 0.6232], ["O", 0.5081, 0.6802, 0.5714], ["O", 0.903, 0.1761, 0.7104], ["La", 0.8951, 0.1754, 0.2919], ["O", 0.3091, 0.1744, 0.3472], ["O", 0.9036, 0.1173, 0.3844], ["O", 0.0676, 0.1581, 0.5124], ["O", 0.2845, 0.9143, 0.3864], ["O", 0.8185, 0.4105, 0.7507], ["O", 0.3576, 0.0181, 0.5593], ["O", 0.0762, 0.3134, 0.7753], ["Si", 0.5171, 0.5284, 0.3988], ["La", 0.0904, 0.597, 0.5088], ["O", 0.5317, 0.8868, 0.6798], ["O", 0.7133, 0.9711, 0.7465], ["O", 0.3928, 0.7614, 0.4167], ["Si", 0.1769, 0.6925, 0.7149], ["O", 0.2665, 0.0813, 0.7421], ["O", 0.611, 0.5677, 0.6111], ["O", 0.4067, 0.8138, 0.5968], ["O", 0.0921, 0.3697, 0.2959], ["O", 0.2477, 0.131, 0.2579], ["O", 0.826, 0.6812, 0.3226], ["O", 0.0485, 0.7168, 0.37], ["O", 0.4123, 0.5524, 0.4282], ["Si", 0.6469, 0.3358, 0.5518], ["Si", 0.5761, 0.1258, 0.4231], ["O", 0.9239, 0.2269, 0.4673], ["La", 0.4343, 0.0344, 0.7145], ["O", 0.4801, 0.1835, 0.4259], ["O", 0.1027, 0.8449, 0.5713], ["H", 0.2668, 0.1125, 0.2263], ["H", 0.8434, 0.9791, 0.2239], ["H", 0.1059, 0.133, 0.2836], ["H", 0.9163, 0.6614, 0.242], ["H", 0.3126, 0.7318, 0.931], ["H", 0.813, 0.1394, 0.8165], ["H", 0.3665, 0.2583, 0.7557], ["H", 0.094, 0.7151, 0.8387]]}, "definitions": "The barrier for holes is the channel's valence edge less the insulator's, and that for electrons is the insulator's conduction edge less the channel's. By our own rule, the glass's valence edge passes over one filled level for every 20 anions, which in oxides usually puts it 0.2 to 0.7 eV under the highest, and with nitrogen can put it further. Its conduction edge passes over up to as many empty levels that are spread over fewer than ten atoms.", "run_times": ["r²SCAN and HSE06 on the channel in our DFT code, 2 runs (3 to 12 atoms): 17 to 235 s each on 16 vCPUs (AMD EPYC, Intel Xeon).", "melt, quench and vibrations of the glass with PET-MAD, 6 runs (112 atoms): 1,949 to 2,708 s each on 4 vCPUs (AMD EPYC).", "r²SCAN relaxation of the glass in our DFT code, 6 runs (112 atoms): 209 to 543 s each on 16 vCPUs (AMD EPYC).", "levels of the glass in our DFT code, once with HSE06 and twice with dielectric-dependent PBE0, 6 runs (112 atoms): 307 to 638 s each on 16 vCPUs (AMD EPYC).", "melt and quench of the film with PET-MAD, 16 runs (152 atoms): 1,329 to 2,670 s each on 4 vCPUs (AMD EPYC, Intel Xeon).", "relaxation of the sheet on the film with PET-MAD and D3, 16 runs (188 atoms): 580 to 954 s each on 4 vCPUs (AMD EPYC).", "r²SCAN+rVV10 relaxation of the stack in our DFT code, 16 runs (188 atoms): 109 to 526 s each on 16 vCPUs (AMD EPYC, Intel Xeon)."]}